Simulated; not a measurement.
{"formula": "Ni2MnGe", "space_group": "Fm-3m", "property": "magnetic ground state among collinear orders", "method": {"name": "r²SCAN", "program": "dft", "known_error": "On metals of V to Ni other than oxides and halides in our tests, it told rightly whether a magnet has a net moment or is an antiferromagnet in 82 of 96, made strong magnets' net moments 14% too large on average, and gave moments to 13 of 22 that have no magnetic order."}, "notes": ["The moments are spins alone, and a site's is that within a sphere whose radius is about 0.4 of its atom's shortest bond.", "Moments that are too large can reverse the polarisation's sign, as they do in iron.", "In our tests r²SCAN made most magnetic metals' net moments too large, a few by over half. A weak moment can be several times too large, and even a large one may not be real."], "caution": "Some of these results are doubtful; see the notes after them.", "structure": {"cell": {"a": 5.767}, "sites": [["Ni", "8c", 0.25, 0.25, 0.25], ["Mn", "4a", 0, 0, 0], ["Ge", "4b", 0.5, 0.5, 0.5]], "relaxed_in": "r²SCAN", "starting_structure": "a calculated one from the Materials Project"}, "values": {"magnetic_order": "ferromagnetic", "kind_of_order_is_decided_in_this_method": true, "net_moment_μB_per_formula_unit": 4.34, "magnetisation_T": 1.06, "site_moments_μB": {"Ni": 0.31, "Mn": 3.68}, "spin_polarisation_at_fermi_level_percent": -21, "list_of_orders": [{"order": "parallel spins", "energy_meV_per_magnetic_atom": 0}, {"order": "spins opposed in 1/4 of the Mn–Mn pairs at 4.08 Å and half at 5.77 Å", "energy_meV_per_magnetic_atom": 58}, {"order": "spins opposed in 2/3 of the Mn–Mn pairs at 4.08 Å and 1/3 at 5.77 Å", "energy_meV_per_magnetic_atom": 86}, {"order": "spins opposed in half of the Mn–Mn pairs at 4.08 Å and all at 5.77 Å", "energy_meV_per_magnetic_atom": 95}]}, "measured": ["The measured magnetic order of its Mn atoms is ferromagnetic, from the magnetisation, on a polycrystal with some Ni₅Mn₄Ge₃ (Adem et al., arXiv:1408.4241, 2014).", "A real order can be non-collinear, or repeat over a longer distance than any of the few arrangements that are calculated."], "ground_state": {"method": "r²SCAN", "program": "dft", "energy_above_hull_meV_per_atom": 20}, "notes_on_the_results": {"notes": ["By their coarse meshes of k-points, the list's energies can be several meV off.", "The polarisation is averaged over about 0.1 eV, and is negative since it favours the minority spin.", "This is the lowest state found from six collinear starts. The list's distances and energies, per Mn, are from rougher runs with fewer k-points, on the structure relaxed from parallel spins. With the two compared states relaxed and with the full k-points, the best other state of short period lies 83 meV per Mn higher. An order that turns over less often, as with two layers up and two down, lies closer to parallel spins, at +58 meV per Mn in the rougher runs, but isn't counted as the best other state. The list leaves out further states, from +133 up."]}}